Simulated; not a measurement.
{"formula": "WB3", "space_group": "R-3m", "property": "Bader charges", "method": {"name": "r²SCAN, with Bader's analysis of the density", "program": "our DFT code", "known_error": "In our tests on over 100 crystals, our DFT code's and VASP's mean charges of an element differed by 0.01 e in the median, and by about 0.3 e at most, in perchlorates, where our DFT code's match a calculation with all the electrons."}, "notes": ["A Bader charge is not an oxidation state: in a salt it's usually smaller, and in an alloy it also counts how the atoms share the space.", "Our own script averages the atoms' charges, and gives any maximum of the density on a bond between two like atoms of a non-metal or metalloid to those atoms.", "Electrons between the atoms, as in an electride, count as an atom's unless the density has a maximum there.", "The values leave out spin–orbit coupling."], "values": {"mean_charges_e": {"W": 1.35, "B": -0.45}, "mean_basin_volumes_Å3": {"W": 11.8, "B": 8.2}}, "structure": {"cell": {"a": 5.197, "c": 9.378}, "sites": [["W", "6c", 0, 0, 0.166], ["B", "18f", 0.3351, 0, 0]], "relaxed_in": "r²SCAN", "starting_structure": "a calculated one from the Open Quantum Materials Database"}, "ground_state": {"method": "r²SCAN", "program": "our DFT code", "energy_above_hull_meV_per_atom": 0, "magnetic_order": "none"}, "run_times": {"this_property": ["Our DFT code, r²SCAN single point with Bader charges (8 atoms, 1,350 k-points): 13 s on 4 vCPUs (AMD EPYC)."]}}